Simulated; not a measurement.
{"formula": "Sc2SnTe4", "space_group": "C2/m", "property": "effective masses", "method": {"name": "r²SCAN+rVV10 without spin–orbit coupling or phonons, as the bare bands' conductivity masses, averaged over each edge's carriers at 300 K", "program": "The DFT code and BoltzTraP2 26.3.1", "known_error": "Our tests don't cover masses that fail their checks, or that are from a gap under 0.1 eV."}, "caution": "Some of these results are doubtful; see the notes after them.", "structure": {"cell": {"a": 16.125, "b": 4.199, "c": 7.226, "beta": 114.55}, "sites": [["Sc", "4i", 0.259, 0, 0.278], ["Sn", "2a", 0, 0, 0], ["Te", "4i", 0.129, 0, 0.4681], ["Te", "4i", 0.3565, 0, 0.0145]], "relaxed_in": "r²SCAN+rVV10", "starting_structure": "a calculated one from the Alexandria database"}, "values": {"electron_mass_mₑ": null, "hole_mass_mₑ": null}, "ground_state": {"method": "r²SCAN+rVV10", "program": "dft", "energy_above_hull_meV_per_atom": 44, "magnetic_order": "none"}, "notes_on_the_results": {"notes": ["Carrier masses, by BoltzTraP2 on the DFT code's bands in r²SCAN+rVV10 without spin–orbit coupling, whose gap is 0.09 eV. They are averaged over the carriers in all of a band edge's valleys at 300 K, with one relaxation time. Below, k is in the reciprocal axes of the conventional cell. The figures in these notes are only a guide, and aren't given as values.", "Electrons, whose edge lies at the zone-boundary point k = (0.5, 0.5, −0.5): 0.21 mₑ at 5° from a, 0.45 along b and 0.60 at 5° from the normal to the ab plane, with a harmonic mean of 0.35. Their density-of-states mass, with all bands and valleys, is 0.79 mₑ. At the edge's own wavevector, the next band lies 0.58 eV higher. Among the states within 0.1 eV of the edge, that vertical distance falls to about 0.42 eV.", "Holes, whose edge lies at the zone-boundary point k = (1, 0, 0): 0.39 mₑ along a, 0.60 normal to the ab plane and 0.65 along b, with a harmonic mean of 0.52. Their density-of-states mass, with all bands and valleys, is 0.61 mₑ. At the edge's own wavevector, the next band lies 0.64 eV lower. Among the states within 0.1 eV of the edge, that vertical distance falls to about 0.56 eV.", "With a gap under 0.1 eV the masses are unsure, since a slight error in the levels could close it, or change a light mass greatly.", "The remaining notes are on the crystal's structure and ground state.", "In r²SCAN+rVV10, a gap as narrow as this crystal's is often half the real one, or less."]}, "run_times": {"this_property": ["r²SCAN+rVV10 single point with band energies, 5 runs (7 atoms, 192 k-points): from 8 s (bands at 72 k-points) to 37 s (bands at 320 k-points) on 16 vCPUs (AMD EPYC), summing to 84 s.", "BoltzTraP2, band interpolation and Boltzmann transport (7 atoms, 3 bands, 601 irreducible k-points): 9 s on 4 vCPUs (AMD EPYC).", "Together these used 23 vCPU-minutes."]}}